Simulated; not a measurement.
{"formula": "Ta2RhAu", "space_group": "P4/mmm", "property": "orbital make-up of the electronic states", "method": {"name": "r²SCAN, with Löwdin's projections of the states", "program": "our DFT code", "known_error": "In our tests on 61 crystals, our DFT code and VASP agreed within 0.05 eV on a centre and 1 point on a share nine times in ten, but another choice of orbitals often changes a share by 10 to 60% of itself, and typically moves a centre by 0.1 eV, or by 0.3 for an early metal's d and 0.7 for a metal's p."}, "notes": ["Our DFT code projects the states on free atoms' orbitals, made orthogonal by Löwdin's method, and our own script averages over energy, so counts and shares are approximate.", "A shell's centre is the mean energy of the middle 80% of its filled states, over all its element's atoms, and its marks are the means around their 10% and 90% points. Its count includes its share of the bonds, so a formally empty shell has one too.", "Energies are from the Fermi level, and states are counted down to −12 eV, or −17 for Ta 5d. A shell may have gaps between its marks, so its centre is a mean and needn't be a level. Weight in a distant band can pull a mark far out, and the centre too.", "Densities of states are of both spins, and are converged to about 5%, except beside narrow peaks and in dips. Those at the Fermi level are averaged over about 0.1 eV, so beside a steep edge they take in its tail.", "The rest of the states lies in shells that aren't named, such as most elements' outer s, or in no orbital, as between the atoms. Most metals' empty p shells aren't projected on, so their neighbours' counts and shares take in part of that weight.", "These states are calculated without spin–orbit coupling, which would split Au 5d and Ta 5d."], "values": {"filled_shells": {"Ta 5d": {"electrons_per_atom": 4.0, "centre_eV": -2.46, "lower_mark_eV": -5.8, "upper_mark_eV": -0.4}, "Rh 4d": {"electrons_per_atom": 8.1, "centre_eV": -3.26, "lower_mark_eV": -4.9, "upper_mark_eV": -1.3}, "Au 5d": {"electrons_per_atom": 9.5, "centre_eV": -5.52, "lower_mark_eV": -6.9, "upper_mark_eV": -3.4}}, "states_at_the_fermi_level_per_eV_per_atom": 0.83, "mean_states_per_eV_per_atom_in_ranges_from_the_fermi_level": {"−1.5 to 0 eV": 0.84, "−0.3 to 0 eV": 0.85, "0 to 0.3 eV": 0.74, "0 to 1.5 eV": 0.62}, "shares_at_the_fermi_level_percent": {"Ta 5d": 65, "Rh 4d": 14, "Au 5d": 5, "the rest": 16}, "states_at_the_fermi_level_per_eV_per_atom_of_its_element": {"Ta 5d": 1.08, "Rh 4d": 0.47, "Au 5d": 0.16}}, "structure": {"cell": {"a": 2.841, "c": 8.141}, "sites": [["Ta", "2g", 0, 0, 0.2345], ["Rh", "1c", 0.5, 0.5, 0], ["Au", "1d", 0.5, 0.5, 0.5]], "relaxed_in": "r²SCAN", "starting_structure": "a calculated one from the Alexandria database"}, "ground_state": {"method": "r²SCAN", "program": "our DFT code", "energy_above_hull_meV_per_atom": 72, "magnetic_order": "none"}, "notes_on_the_results": {"notes": ["Within 1.5 eV of the Fermi level the density of states, per eV and atom and averaged over about 0.1 eV, is highest (0.96) at −1.30 eV. Within 1.5 eV of the Fermi level it is lowest (0.49) at +0.55 eV."]}, "run_times": {"this_property": ["Our DFT code, r²SCAN single point with density of states (4 atoms, 720 k-points, 4,232-point k-mesh for the density of states): 33 s on 4 vCPUs (Intel Xeon)."]}}